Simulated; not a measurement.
{"formula": "V2CrRh9", "space_group": "P4/mmm", "property": "magnetic ground state among collinear orders", "method": {"name": "r²SCAN", "program": "dft", "known_error": "On metals of V to Ni other than oxides and halides in our tests, it told rightly whether a magnet has a net moment or is an antiferromagnet in 82 of 96, made strong magnets' net moments 14% too large on average, and gave moments to 13 of 22 that have no magnetic order. Its competing phases and elements may have used any of our builds. Put on one zero, their energies agreed within 0.13 meV per atom in nine of ten, but about one magnetic run in fifty ended in another state."}, "notes": ["The moments are spins alone, and a site's is that within a sphere whose radius is about 0.4 of its atom's shortest bond.", "A label such as Rh1 counts that element's sites, in the structure's order.", "The polarisation is averaged over about 0.1 eV.", "Moments that are too large can reverse the polarisation's sign, as they do in iron.", "r²SCAN puts the magnetic metals Cr, Fe and Co too low in energy beside many of their compounds, so one that has been made can seem unstable, most of all where that element is among its competing phases.", "In our tests r²SCAN made most magnetic metals' net moments too large, a few by over half. A weak moment can be several times too large, and even a large one may not be real."], "caution": "Some of these results are doubtful; see the notes after them.", "structure": {"cell": {"a": 3.779, "c": 11.328}, "sites": [["V", "2g", 0, 0, 0.3318], ["Cr", "1a", 0, 0, 0], ["Rh", "1c", 0.5, 0.5, 0], ["Rh", "2e", 0, 0.5, 0.5], ["Rh", "2h", 0.5, 0.5, 0.3344], ["Rh", "4i", 0, 0.5, 0.1692]], "relaxed_in": "r²SCAN", "starting_structure": "a calculated one from the Alexandria database"}, "values": {"magnetic_order": "ferromagnetic", "kind_of_order_is_decided_in_this_method": false, "net_moment_μB_per_formula_unit": 1.89, "magnetisation_T": 0.14, "site_moments_μB": {"V": 0.13, "Cr": 2.69, "Rh1": -0.2, "Rh2": -0.04, "Rh3": -0.08, "Rh4": -0.18}, "spin_polarisation_at_fermi_level_percent": 31, "list_of_orders": [{"order": "parallel spins", "energy_meV_per_magnetic_atom": 0}, {"order": "spins opposed in none of the Cr–Cr pairs at 3.78 Å and all at 11.33 Å", "energy_meV_per_magnetic_atom": 1.5}, {"order": "spins opposed in 1/4 of the Cr–Cr pairs at 3.78 Å and none at 11.33 Å", "energy_meV_per_magnetic_atom": 39}, {"order": "spins opposed in all of the Cr–Cr pairs at 3.78 Å and all at 11.33 Å", "energy_meV_per_magnetic_atom": 40}]}, "ground_state": {"method": "r²SCAN", "program": "dft", "energy_above_hull_meV_per_atom": 14}, "notes_on_the_results": {"notes": ["By their coarse meshes of k-points, the list's energies can be several meV off.", "The magnetic order is undecided, since the lowest states are too close to rank with confidence. One of them has opposed spins and no net moment, and the values are for another.", "This is the lowest state found from eight collinear starts. The list's distances and energies, per Cr, are from rougher runs with fewer k-points, on the structure relaxed from parallel spins. With the full k-points, and relaxed only where that promised a gain, the best other state lies 1.9 meV per Cr higher. The list leaves out further states, from +43 up."]}}